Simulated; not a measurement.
{"formula": "Am(SO4)(OH)", "space_group": "P2_1/c", "property": "magnetic ground state among collinear orders", "method": {"name": "r²SCAN", "program": "dft", "known_error": "On compounds of Ce, Yb and the actinides in our tests, it told rightly whether a magnet has a net moment or is an antiferromagnet in 29 of 41, and gave moments to 30 of 43 that have no magnetic order."}, "notes": ["The moments are spins alone, and a site's is that within a sphere whose radius is about 0.4 of its atom's shortest bond.", "The values with spin–orbit coupling rest on a further run, with no atom moved and the spins started along c. All the others leave it out.", "Nearly all the compounds of Am from which the hull is built are copies of like elements' compounds, so a missing competing phase is likelier than usual.", "A partly filled 5f shell has several states in r²SCAN, and a calculation can end in one that is up to 0.1 eV per atom above the lowest, with another gap and another ranking of the magnetic orders. In our tests against measurement, r²SCAN bound trivalent americium too weakly, by about 0.8 eV for each Am atom, and tetravalent by 0.4. So it can make americium divalent where it really isn't.", "The moments on americium are the spins alone, without the orbital moment. In trivalent americium, the usual kind, the orbital moment cancels the spin, so americium may really have no moment.", "r²SCAN puts the filled 5f levels of americium too high and the empty ones too low, so the real gap may be much wider than r²SCAN's, as it was by 1.5 to 2 eV in our tests of three dioxides.", "The ground state's two gaps alone don't show whether spin–orbit coupling has inverted the bands.", "With spin–orbit coupling a gap in r²SCAN is usually too narrow, unless the bands are inverted, so it needn't be nearer the real one than the gap without."], "caution": "Some of these results are doubtful; see the notes after them.", "values": {"magnetic_order": "ferromagnetic", "kind_of_order_is_decided_in_this_method": false, "net_moment_μB_per_formula_unit": 6.0, "magnetisation_T": 0.76, "site_moments_μB": {"Am": 5.5}, "with_spin_orbit": {"sizes_of_spin_moments_μB": {"Am": 5.32}, "net_spin_moment_μB_per_formula_unit": 5.84}, "without_it_on_the_same_k_points": {"sizes_of_spin_moments_μB": {"Am": 5.5}, "net_spin_moment_μB_per_formula_unit": 6.0}, "list_of_orders": [{"order": "parallel spins", "energy_meV_per_magnetic_atom": 0}, {"order": "spins opposed in none of the Am–Am pairs at 3.67 Å, none at 3.92 Å, all at 4.28 Å and half at 5.80 Å", "energy_meV_per_magnetic_atom": 0.2}, {"order": "spins opposed in all of the Am–Am pairs at 3.67 Å, all at 3.92 Å, all at 4.28 Å and none at 5.80 Å", "energy_meV_per_magnetic_atom": 0.4}, {"order": "spins opposed in half of the Am–Am pairs at 3.67 Å, half at 3.92 Å, half at 4.28 Å and half at 5.80 Å", "energy_meV_per_magnetic_atom": 0.5}]}, "structure": {"cell": {"a": 4.499, "b": 12.495, "c": 7.024, "beta": 111.27}, "sites": [["Am", "4e", 0.1614, 0.0651, 0.3027], ["H", "4e", 0.201, 0.6526, 0.9666], ["S", "4e", 0.4071, 0.1454, 0.8895], ["O", "4e", 0.1986, 0.0685, 0.9498], ["O", "4e", 0.2309, 0.2458, 0.8219], ["O", "4e", 0.2242, 0.5839, 0.0351], ["O", "4e", 0.3027, 0.665, 0.4333], ["O", "4e", 0.4771, 0.0973, 0.7186]], "relaxed_in": "r²SCAN", "starting_structure": "a guess, made by putting other elements into another crystal's structure, with its cell estimated from like compounds, by learned potentials and a fit to DFT's volumes"}, "ground_state": {"method": "r²SCAN", "program": "dft", "energy_above_hull_meV_per_atom": 0}, "notes_on_the_results": {"notes": ["By their coarse meshes of k-points, the list's energies can be several meV off.", "The lowest orders that were compared lie within 1 meV per magnetic atom of each other, so in this method the crystal would order only below about 10 K, if at all, unless other pairs of spins couple more strongly.", "The magnetic order is undecided, since the lowest states are too close to rank with confidence. One of them has opposed spins and no net moment, and the values are for another.", "This is the lowest state found from 14 collinear starts. The list's distances and energies, per Am, are from rougher runs with fewer k-points, on the structure relaxed from parallel spins. The gap depends on the order: in r²SCAN and on the same k-points, another state, with opposed spins and no net moment, has a gap that is 0.13 eV wider. The list leaves out further states, from +0.6 up."]}}